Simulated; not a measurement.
{"material": "amorphous Ta₈₇Nb₁₃ oxide", "family": "optical oxide films and glasses", "design": {"base": "Ta", "second": "Nb", "second_percent": 13, "third": null, "third_percent": 0, "fourth": null, "fourth_percent": 0}, "nominal_atomic_percent": {"Nb": 3.71, "O": 71.43, "Ta": 24.86}, "method": "One cell of this glass, which learned potentials quenched from the melt and DFT then relaxed. One cell's values scatter about the glass's. Springs kept the hot anions from pairing. So fast a quench leaves more disorder than a real glass has, and the composition may really crystallise or unmix. VASP then calculated the cells in r²SCAN+rVV10 at one k-point, without spin. A cell counts as relaxed if no force is over 0.15 eV/Å. A learned potential proposes how the ions follow a strain or a field, and directions in which it slides are pinned. That can leave one cell's modulus a fifth too high. The moduli are Voigt's averages, an upper bound. Neighbours are counted within 1.32 times the cation's usual distance to its three nearest anions, and their means are over the cations. The mean bond length averages each kind of bond's median. The formation energy is from the elements' crystals and molecules, whose runs had their own cutoff and k-meshes, with no correction. The electrons' responses are plain r²SCAN's. The spectrum is of independent electrons on a finer mesh, with the empty bands raised by HSE06's shift. Tauc's line is fitted where α is 30,000 to 200,000 per cm, and no gap is given where it ends well below the cells' lowest transitions. The index is at 633 nm, from ε∞ in a finite field, with that spectrum's dispersion.", "check_against_measurements": {"summary": "Against measurements on dense films and bulk glasses of oxides and oxynitrides, this method's mean error, and its root-mean-square error in a change, were: density 1% low and 5% (45 cases); Young's modulus 18% low and 21% (29 cases); index 1% high and 3% (34 cases); dielectric constant κ 3% low and 37% (76 cases); Tauc gap 13% low and 23% (31 cases, and 1 with no value). Over amorphous materials of all sorts, they were 1% high and 2% for 50 bond lengths, and 1% high and 13% for 53 coordination numbers. No formation energy or thermal conductivity was compared.", "properties": {"density": {"bar": "met", "least_change_taken_as_resolved": "12%"}, "Young's modulus": {"bar": "missed, with an error in a change of 21% (23% among films), against a bar of 11% and 64% for predicting no change", "least_change_taken_as_resolved": "26%"}, "refractive index": {"bar": "missed, with an error in a change of 4.1% among films, against a bar of 3.5% and 19% for predicting no change", "least_change_taken_as_resolved": "7%"}, "dielectric constant κ": {"bar": "missed, with an error in a change of 37% (45% among films), against a bar of 15% and 90% for predicting no change", "least_change_taken_as_resolved": "57%"}, "Tauc gap": {"bar": "missed, with an error in a change of 23%, against a bar of 9% and 39% for predicting no change", "least_change_taken_as_resolved": "26%"}, "mean bond length": {"bar": "missed, with an error in a change of 2.7% among films, against a bar of 2% and 22% for predicting no change", "least_change_taken_as_resolved": "4%"}, "mean coordination number": {"bar": "missed, with an error in a change of 13% (15% among films), against a bar of 10% and 69% for predicting no change", "least_change_taken_as_resolved": "17%"}}}, "atoms_in_the_cell": {"Nb": 4, "O": 70, "Ta": 24}, "density_g_per_cm3": 6.401, "youngs_modulus_gpa": 73.497, "mean_coordination": 5.464, "mean_bond_length_angstrom": 1.941, "formation_energy_ev_per_atom": -2.983, "bulk_modulus_gpa": 54.836, "shear_modulus_gpa": 28.786, "failures": [], "structure_from_the_learned_potential": {"cubic_cell_side_angstrom": 11.505, "positions_angstrom": {"Nb": [[0.317, 6.055, 2.58], [0.902, 8.856, 4.747], [9.702, 11.016, 4.565], [1.75, 2.249, 10.326]], "O": [[7.567, 5.865, 5.74], [6.336, 1.428, 3.456], [10.038, 1.557, 0.248], [9.313, 11.233, 2.497], [7.329, 9.038, 9.604], [0.007, 5.57, 7.882], [7.63, 2.266, 1.39], [9.106, 5.874, 7.915], [6.269, 9.164, 4.92], [0.885, 2.597, 0.367], [10.013, 2.44, 2.802], [4.512, 7.409, 0.345], [0.222, 3.713, 9.393], [7.074, 6.188, 9.536], [8.23, 11.134, 11.226], [3.147, 1.192, 10.894], [5.544, 1.636, 7.059], [1.81, 9.318, 2.7], [2.481, 9.659, 5.309], [5.739, 2.76, 10.218], [5.976, 0.228, 9.613], [3.361, 10.231, 0.672], [8.629, 1.079, 4.731], [8.982, 4.144, 9.731], [4.756, 3.162, 1.931], [5.233, 0.87, 0.916], [5.615, 9.69, 11.275], [4.497, 10.455, 6.568], [8.736, 9.578, 5.051], [10.169, 5.506, 3.405], [0.926, 7.108, 4.117], [7.959, 3.875, 4.006], [11.141, 7.139, 1.322], [8.036, 1.337, 8.824], [2.706, 3.806, 9.708], [10.559, 0.023, 6.159], [3.991, 2.199, 4.56], [2.765, 0.809, 6.82], [2.689, 5.942, 7.869], [6.361, 7.684, 7.247], [9.912, 4.003, 6.232], [4.171, 7.656, 5.71], [1.155, 6.293, 10.536], [11.291, 8.102, 9.057], [4.806, 7.593, 9.27], [9.52, 4.485, 0.72], [11.322, 10.189, 3.942], [3.511, 10.705, 9.356], [9.695, 10.87, 8.92], [6.822, 4.603, 0.372], [0.938, 10.65, 7.784], [9.829, 6.707, 10.703], [7.254, 10.636, 7.407], [2.713, 0.826, 2.446], [5.181, 5.428, 7.45], [7.212, 3.813, 7.793], [4.187, 8.538, 2.941], [0.529, 4.286, 2.053], [7.391, 7.14, 0.292], [10.345, 2.166, 7.893], [0.703, 1.061, 9.361], [2.258, 6.508, 1.949], [10.133, 6.694, 5.649], [0.324, 11.361, 0.942], [10.383, 9.493, 11.482], [0.153, 8.503, 6.385], [2.818, 8.521, 7.802], [8.971, 8.449, 7.387], [1.573, 8.57, 0.169], [4.458, 11.234, 4.164]], "Ta": [[4.421, 9.229, 4.647], [7.032, 5.775, 7.589], [4.169, 7.093, 7.55], [10.147, 4.045, 8.262], [4.311, 0.815, 5.889], [6.526, 2.258, 8.562], [3.074, 8.012, 1.35], [4.527, 1.485, 2.883], [4.623, 11.259, 10.927], [1.916, 10.842, 1.674], [9.205, 5.188, 5.021], [8.104, 2.21, 3.314], [1.516, 5.214, 9.147], [11.364, 7.954, 10.97], [8.371, 5.609, 10.997], [7.413, 9.092, 6.48], [10.673, 3.14, 1.211], [7.78, 10.836, 9.411], [2.786, 10.348, 7.701], [6.098, 2.949, 0.594], [10.962, 0.366, 8.017], [10.469, 7.326, 7.459], [9.855, 11.238, 0.724], [6.07, 7.905, 10.68]]}}, "structure_relaxed_by_dft": {"cubic_cell_side_angstrom": 11.481, "positions_angstrom": {"Nb": [[0.337, 6.092, 2.531], [0.875, 8.882, 4.721], [9.669, 11.028, 4.589], [1.749, 2.251, 10.389]], "O": [[7.617, 5.869, 5.713], [6.303, 1.387, 3.446], [9.965, 1.586, 0.203], [9.121, 11.393, 2.556], [7.36, 8.993, 9.504], [0.021, 5.584, 7.974], [7.617, 2.261, 1.372], [9.101, 5.861, 7.931], [6.238, 9.113, 4.867], [0.891, 2.403, 0.486], [10.04, 2.453, 2.812], [4.523, 7.388, 0.277], [0.212, 3.765, 9.541], [7.059, 6.188, 9.511], [8.126, 11.144, 11.188], [3.144, 1.135, 10.861], [5.483, 1.653, 7.002], [1.908, 9.356, 2.786], [2.467, 9.639, 5.355], [5.765, 2.78, 10.16], [5.964, 0.25, 9.532], [3.468, 10.128, 0.655], [8.594, 1.099, 4.827], [8.926, 4.125, 9.735], [4.716, 3.115, 1.896], [5.268, 0.856, 0.865], [5.68, 9.664, 11.186], [4.516, 10.407, 6.509], [8.707, 9.573, 5.029], [10.228, 5.433, 3.413], [0.915, 7.135, 4.1], [7.985, 3.789, 4.012], [11.07, 7.237, 1.37], [8.038, 1.315, 8.712], [2.69, 3.873, 9.92], [10.575, 0.032, 6.166], [3.888, 2.129, 4.468], [2.728, 0.75, 6.749], [2.695, 5.865, 7.931], [6.321, 7.632, 7.196], [9.943, 3.97, 6.27], [4.142, 7.604, 5.668], [1.206, 6.476, 10.589], [11.23, 8.155, 9.06], [4.801, 7.572, 9.213], [9.477, 4.49, 0.742], [11.247, 10.177, 3.881], [3.546, 10.634, 9.288], [9.679, 10.849, 8.914], [6.794, 4.615, 0.384], [0.945, 10.598, 7.818], [9.814, 6.72, 10.712], [7.23, 10.611, 7.353], [2.738, 0.695, 2.271], [5.188, 5.37, 7.432], [7.235, 3.795, 7.732], [4.239, 8.43, 2.897], [0.569, 4.352, 1.885], [7.397, 7.145, 0.299], [10.368, 2.176, 7.956], [0.746, 1.081, 9.356], [2.234, 6.561, 1.898], [10.207, 6.589, 5.675], [0.161, 11.315, 1.118], [10.252, 9.539, 11.458], [0.091, 8.544, 6.35], [2.792, 8.443, 7.763], [8.93, 8.384, 7.322], [1.478, 8.825, 0.303], [4.437, 11.16, 4.089]], "Ta": [[4.395, 9.178, 4.611], [7.051, 5.744, 7.557], [4.165, 7.027, 7.518], [10.146, 4.052, 8.309], [4.282, 0.793, 5.818], [6.506, 2.236, 8.499], [3.149, 8.031, 1.32], [4.479, 1.406, 2.804], [4.619, 11.198, 10.872], [1.84, 10.687, 1.53], [9.234, 5.106, 5.01], [8.087, 2.111, 3.305], [1.524, 5.266, 9.273], [11.269, 8.024, 10.971], [8.347, 5.588, 11.012], [7.378, 9.054, 6.437], [10.662, 3.14, 1.219], [7.754, 10.83, 9.355], [2.787, 10.274, 7.632], [6.078, 2.936, 0.578], [10.968, 0.365, 8.029], [10.464, 7.315, 7.448], [9.716, 11.29, 0.764], [6.119, 7.879, 10.589]]}}, "run_times": ["melt and quench on the learned potential PET-MAD-S 1.6 (with VASP's single points, to correct its pressure), 6 runs (98 atoms): 5,402 to 9,616 s each on 4 vCPUs (AMD EPYC, Intel Xeon).", "r²SCAN+rVV10 relaxation in VASP, 6 runs (98 atoms): 438 to 1,756 s each on 16 vCPUs (AMD EPYC, Intel Xeon).", "r²SCAN response to a field in VASP, 4 runs (98 atoms): 1,403 to 4,024 s each on 16 vCPUs (AMD EPYC, Intel Xeon).", "r²SCAN+rVV10 force constants in VASP, 4 runs (98 atoms): 582 to 849 s each on 16 vCPUs (AMD EPYC).", "r²SCAN+rVV10 elastic constants in VASP, 6 runs (98 atoms): 915 to 1,708 s each on 16 vCPUs (AMD EPYC, Intel Xeon).", "HSE06 levels in VASP, 4 runs (98 atoms): 262 to 431 s each on 16 vCPUs (AMD EPYC, Intel Xeon).", "r²SCAN optical spectrum in VASP, 4 runs (98 atoms): 595 to 1,477 s each on 16 vCPUs (AMD EPYC, Intel Xeon)."]}